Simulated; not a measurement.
{"formula": "La3Zn3Si", "space_group": "Imm2", "property": "orbital make-up of the electronic states", "method": {"name": "r²SCAN, with Löwdin's projections of the states", "program": "our DFT code", "known_error": "In our tests on 61 crystals, our DFT code and VASP agreed within 0.05 eV on a centre and 1 point on a share nine times in ten, but another choice of orbitals often changes a share by 10 to 60% of itself, and typically moves a centre by 0.1 eV, or by 0.3 for an early metal's d and 0.7 for a metal's p."}, "notes": ["Our DFT code projects the states on free atoms' orbitals, made orthogonal by Löwdin's method, and our own script averages over energy, so counts and shares are approximate.", "The remaining notes are on the crystal's structure and ground state.", "r²SCAN can give a metal moments that are too large, or that the real one lacks, and can choose the wrong order."], "structure": {"cell": {"a": 4.351, "b": 4.191, "c": 19.744}, "sites": [["La", "2a", 0, 0, 0], ["La", "2a", 0, 0, 0.3724], ["La", "2b", 0, 0.5, 0.1764], ["Zn", "2a", 0, 0, 0.55], ["Zn", "2a", 0, 0, 0.8178], ["Zn", "2b", 0, 0.5, 0.7455], ["Si", "2b", 0, 0.5, 0.6201]], "relaxed_in": "r²SCAN", "starting_structure": "a calculated one from the Alexandria database"}, "values": {"filled_shells": null, "shares_at_the_fermi_level_percent": null}, "ground_state": {"method": "r²SCAN", "program": "our DFT code", "energy_above_hull_meV_per_atom": 59, "magnetic_order": "antiferromagnetic"}, "notes_on_the_results": {"notes": ["A run for this analysis departs from the ground state's: a moment differs by 0.16 μB. So one of the two isn't converged, or they are in different states. For that reason its figures, which follow, don't count as the crystal's values. Filled states per atom, of the shells that this analysis covers, with their centre, and in brackets their mean energies around the 10% and the 90% mark: La 5d, 2.4 electrons at −1.42 eV (−5.21 to −0.13); La 4f, 0.1 electrons at −1.19 eV (−4.60 to −0.11); Zn 3d, 9.9 electrons at −7.22 eV (−7.57 to −6.91); Si 3p, 3.4 electrons at −2.20 eV (−5.15 to −0.73). Energies are from the Fermi level, and states are counted down to −12 eV, or −17 for La 5d, Zn 3d and Si 3p. A shell may have gaps between its marks, and a little weight in a distant band can pull either one far out. The d shell of La is wide enough to take in part of its neighbours' states, so its count can be too high. The f shell of La is empty in the free atom, so what is counted in it is mixed in from other states, and depends much on the projection.", "A run for this analysis departs from the ground state's: a moment differs by 0.16 μB. So one of the two isn't converged, or they are in different states. For that reason its figures, which follow, don't count as the crystal's values. States at the Fermi level, per eV and per atom of each element: La 5d 1.209, La 4f 0.078, Zn 3d 0.011 and Si 3p 0.166. So the states there are 71% La 5d, 5% La 4f, 1% Zn 3d, 3% Si 3p and 21% in other orbitals. The d shell of La is wide enough to take in part of its neighbours' states, so its share can be too high. The f shell of La is empty in the free atom, so its share depends much on the projection. All the states, of both spins, per eV and atom: 0.730 at the Fermi level. Below it they average 1.024 over 0.3 eV and 0.764 over 1.5 eV, and above it 1.074 and 0.732. Averaged over about 0.1 eV, the curve that gives those means has 1.133 at its own Fermi level, so the figures at the Fermi level depend much on how the states are smeared and sampled. Within 1.5 eV of the Fermi level, and averaged over about 0.1 eV, that density is highest (1.16) at −0.05 eV, and stays above half of that from −0.97 to +0.78 eV. It is lowest (0.30) at +1.20 eV."]}, "run_times": {"this_property": ["Our DFT code, r²SCAN single point with density of states, 4 runs (14 atoms, 960-point k-mesh for the density of states, spin-polarised): from 4.6 min (216 k-points) to 11 min (468 k-points) on 16 vCPUs (AMD EPYC), summing to 30 min."]}}